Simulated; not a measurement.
{"formula": "C21H14N2O3", "space_group": "P2_1", "property": "band gap", "method": {"name": "HSE06, without phonons or spin–orbit coupling, but for the values that name the coupling", "program": "dft", "known_error": ""}, "notes": ["HSE06's band edges were sought on its k-mesh, at points where the ground state's bands lie at or near their edges, and where its own levels pointed to a narrower gap. So a place that symmetry doesn't fix is usually taken from those bands, and is only rough.", "Coordinates of k are in the reciprocal axes of the conventional cell."], "structure": {"cell": {"a": 8.784, "b": 5.861, "c": 15.215, "beta": 95.23}, "sites": [["C", "2a", 0.0027, -0.026, 0.3742], ["C", "2a", 0.017, 0.6236, 0.6967], ["C", "2a", 0.059, 0.3313, 0.3045], ["C", "2a", 0.0566, 0.3849, 0.8258], ["C", "2a", 0.1004, 0.0344, 0.4476], ["C", "2a", 0.1101, 0.1602, 0.963], ["C", "2a", 0.143, 0.3462, 0.9101], ["C", "2a", 0.1547, 0.392, 0.3786], ["C", "2a", 0.1764, 0.2431, 0.4498], ["C", "2a", 0.1952, 0.1264, 0.043], ["C", "2a", 0.2382, 0.6926, 0.8061], ["C", "2a", 0.2608, 0.5, 0.9383], ["C", "2a", 0.3065, 0.8579, 0.748], ["C", "2a", 0.3097, 0.2828, 0.0723], ["C", "2a", 0.3215, 0.8157, 0.6589], ["C", "2a", 0.3412, 0.4687, 0.0214], ["C", "2a", 0.3763, 0.0507, 0.7899], ["C", "2a", 0.3827, 0.9493, 0.3073], ["C", "2a", 0.4061, 0.9609, 0.6086], ["C", "2a", 0.457, 0.1926, 0.7396], ["C", "2a", 0.4717, 0.1494, 0.6509], ["H", "2a", 0.0197, 0.0431, 0.9395], ["H", "2a", 0.0442, 0.4454, 0.2483], ["H", "2a", 0.0566, 0.3114, 0.6286], ["H", "2a", 0.1162, 0.9185, 0.5032], ["H", "2a", 0.1759, -0.0225, 0.0827], ["H", "2a", 0.213, 0.5551, 0.3802], ["H", "2a", 0.2526, 0.2895, 0.5071], ["H", "2a", 0.2722, 0.6631, 0.6279], ["H", "2a", 0.2636, 0.8996, 0.2907], ["H", "2a", 0.3669, 0.0799, 0.8592], ["H", "2a", 0.3776, 0.2537, 0.1344], ["H", "2a", 0.3965, 0.1302, 0.3217], ["H", "2a", 0.42, 0.9249, 0.54], ["H", "2a", 0.4309, 0.5893, 0.0419], ["O", "2a", 0.0597, 0.7808, 0.201], ["O", "2a", 0.4455, 0.8193, 0.3832], ["O", "2a", 0.4702, 0.8905, 0.2357], ["N", "2a", 0.1128, 0.5611, 0.7747], ["N", "2a", 0.3054, 0.6713, 0.8851]], "relaxed_in": "r²SCAN+rVV10", "starting_structure": "a measured one from the Crystallography Open Database"}, "values": {"band_gap_eV": 3.63, "gap_type": "indirect", "valence_top_at": "zone-boundary point k = (0, 0, 0.5)", "conduction_bottom_at": "zone-boundary point k = (0.5, 0.5, 0)", "least_direct_gap_eV": 3.69, "least_direct_gap_at": "near k = (0.4, 0.25, −0.07)", "band_gap_with_spin_orbit_eV": 3.63}, "ground_state": {"method": "r²SCAN+rVV10", "program": "dft", "energy_above_hull_meV_per_atom": 241, "band_gap_eV": 2.9, "magnetic_order": "none"}, "notes_on_the_results": {"notes": ["Spin–orbit coupling doesn't change the gap in r²SCAN on this structure, and so is taken not to change HSE06's.", "The remaining notes are on the crystal's structure and ground state.", "Its volume ends 6% smaller than in the measured structure from which it began. The calculation leaves out thermal and zero-point expansion."]}, "run_times": {"this_property": ["HSE06 single point with band energies (80 atoms, 18 k-points, bands at 7 k-points): 3.2 min on 32 vCPUs (Intel Xeon).", "r²SCAN single point, 2 runs (80 atoms): 6 s (12 k-points) and 17 s (60 k-points) on 16 vCPUs (AMD EPYC).", "r²SCAN single point with band energies, 2 runs (80 atoms, 12 k-points): 19 s (bands at 44 k-points) and 54 s (bands at 57 k-points) on 16 vCPUs.", "r²SCAN+SOC single point with band energies (80 atoms, 12 k-points, with a search for the band edges over many further k-points): 2.9 min on 16 vCPUs (AMD EPYC).", "Together these used 2.9 vCPU-hours.", "Of these, the runs added for a study of the band edges with spin–orbit coupling (methods run: r²SCAN, r²SCAN+SOC) used 72 vCPU-minutes.", "A calculation may also rest on runs that weren't added for it."]}}